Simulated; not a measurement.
{"formula": "MnAu7", "space_group": "I4/mmm", "property": "magnetocrystalline anisotropy and orbital moments", "method": {"name": "r²SCAN with spin–orbit coupling, in the projected form, by second variation, summed by tetrahedra", "program": "dft", "known_error": "On 20 ferromagnetic metals in our tests, given their measured structures and orders, it had the measured easy direction for 16 and the anisotropy constant within a factor of two for 10, but another order can reverse its sign. r²SCAN has no unique form for spins that can tilt. On 60 random magnets with small cells, in the DFT code but with smearing, older PAW data and coarser k-meshes, the spin–orbit part in its multicollinear form, which we trust less, differed from the projected form's by a median of 21%, and had the other sign for 6. In the projected form, second variation came within 10% of self-consistent runs for 56 of the 58 of those that had both."}, "notes": ["These values belong to the calculated collinear order, which may well not be the real one, and another order would have others.", "With so heavy an element, second variation can be a third off a self-consistent result.", "The anisotropy is for 0 K, and includes the dipolar energy. We haven't tested the orbital moments against measurements.", "An element's sites are numbered as they come in the structure.", "The remaining notes are on the crystal's structure and ground state.", "r²SCAN can give a metal moments that are too large, or that the real one lacks, and can choose the wrong order."], "caution": "The crystal's structure or ground state is in some doubt; see the notes after the results.", "structure": {"cell": {"a": 4.104, "c": 16.403}, "sites": [["Mn", "2a", 0, 0, 0], ["Au", "2b", 0, 0, 0.5], ["Au", "4e", 0, 0, 0.2519], ["Au", "8g", 0, 0.5, 0.1215]], "relaxed_in": "r²SCAN", "starting_structure": "a calculated one from the Alexandria database"}, "values": {"anisotropy_constant_MJ_per_m3": -0.57, "anisotropy_energy_meV_per_magnetic_atom": -0.49, "easy_plane_at_right_angles_to": "c", "direction_is_clear_of_the_k_point_error": true, "field_that_turns_it_out_of_the_plane_T": 3.7, "spin_magnetisation_T": 0.39, "orbital_moments_μB": {"spins along c": {"Mn": -0.002, "Au1": 0.018, "Au3": 0.01}, "spins along a": {"Mn": 0.005, "Au1": 0.017, "Au3": 0.011}}}, "ground_state": {"method": "r²SCAN", "program": "dft", "energy_above_hull_meV_per_atom": 7, "magnetic_order": "ferromagnetic", "kind_of_order_is_decided_in_this_method": false}, "notes_on_the_results": {"notes": ["Spin–orbit coupling is added to the collinear state by second variation. In r²SCAN the spin moments within atomic spheres are Mn 4.36, Au1 0.05, Au3 0.03 μB.", "The spins lie in the plane at right angles to c. Along c they cost 0.49 meV per magnetic atom more, so K = −0.57 MJ/m³, to within about 0.05 from the k-points and how they are summed.", "In meV per magnetic atom, the energy along a less that along c is made of −0.43 from spin–orbit coupling in second variation with smearing, +0.00 from removing the smearing and −0.06 from the dipolar fields between the atoms (without a sample's shape). Half the change in each element's spin–orbit energy is Mn −0.13, Au −0.33. That splits what two elements cause together equally between them, and would add up to the first part if second order were exact.", "Orbital moments are means over a site's atoms, projected on orthogonalised (Löwdin) atomic orbitals, in second variation, and positive where parallel to the atom's spin.", "As a magnet it has no easy axis, and so no magnetic hardness.", "The dipolar part is summed over the spin density of the run without spin–orbit coupling. It leaves out each atom's field on itself, taking an atom to be all the points that lie nearest to it.", "In its projected form, r²SCAN sees the spin density only along the direction that is being tested, so a tilt of the spins away from that direction has no exchange field.", "The finest k-mesh has 13,122 points. The directions' energies are summed on it by tetrahedra, which have no smearing but converge more slowly with the k-mesh. The density, the spin and orbital moments and the elements' shares have a Gaussian smearing of 0.1 eV. The PAW data and the cutoff, of 528 eV, are the defaults of the DFT code.", "The remaining notes are on the crystal's structure and ground state.", "The magnetic order is undecided, since the lowest states are too close to rank with confidence."]}, "run_times": {"this_property": ["r²SCAN single point (8 atoms, 486 k-points, spin-polarised): 35 s on 4 vCPUs (Intel Xeon).", "NumPy and SciPy, dipolar sum over the spin density: 4 s on 4 vCPUs (Intel Xeon).", "r²SCAN single point with force-theorem magnetic anisotropy, continued from the converged state, 2 runs (8 atoms, 486 k-points, spin-polarised): 5.7 min (3,888-point k-mesh for the non-self-consistent bands) and 13 min (13,122-point k-mesh for the non-self-consistent bands) on 4 vCPUs (Intel Xeon).", "Together these used 76 vCPU-minutes."]}}